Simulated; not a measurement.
{"formula": "Ca2AuZn4Ge3", "space_group": "P-4m2", "property": "optical response and colour of a metal", "method": {"name": "r²SCAN", "program": "dft", "known_error": "In our tests on 21 metals, its reflectance near 633 nm missed the measured one by 4 percentage points in the median, but by 19 to 28 in copper, TiN and AuAl₂, and in an earlier test by 38 in VN."}, "notes": ["The spectrum is that of independent particles, without local fields or spin–orbit coupling. The free electrons' damping isn't calculated, but taken as 0.1 eV. The transitions between bands are smeared by 0.1 eV, and their lifetimes, which would smooth peaks and dips, are left out.", "A reflectance is a flat surface's at normal incidence, and the colour is that of its mirror reflection in daylight. They and ε are means over polarisations. The film is free-standing and has that mean ε, and the sunlight is AM1.5G. The sphere is far smaller than the wavelength, and a value for a range is a mean over photon energy. The dip is the lowest clear local minimum from 390 to 750 nm, and its place is only rough.", "The lowest plasmon is taken as the first energy at which ε₁ rises through zero with an ε₂ under 2, or under 5 if that zero is sharp. The strongest peak of energy loss can lie far higher. Over 8 eV ε₁ often grazes zero, so the plasmon can be many eV wide, and another zero could have counted. Its energy hasn't been tested against measurement."], "structure": {"cell": {"a": 4.18, "c": 10.854}, "sites": [["Ca", "2g", 0, 0.5, 0.2508], ["Au", "1a", 0, 0, 0], ["Zn", "1c", 0.5, 0.5, 0.5], ["Zn", "1d", 0, 0, 0.5], ["Zn", "2g", 0, 0.5, 0.8601], ["Ge", "1b", 0.5, 0.5, 0], ["Ge", "2g", 0, 0.5, 0.6365]], "relaxed_in": "r²SCAN", "starting_structure": "a calculated one from the Alexandria database"}, "values": {"unscreened_plasma_energy_of_free_electrons_eV": 4.62, "least_unscreened_plasma_energy_over_polarisations_eV": 2.61, "polarisation_of_plasmon_and_onset": "across c", "lowest_plasmon_eV": 13.73, "interband_onset_eV": null, "reflectance_percent": {"450 nm": 53, "550 nm": 49, "633 nm": 43, "650 nm": 43}, "permittivity_at_633_nm": {"ε1": 6.2, "ε2": 16}, "dip_in_reflectance": {"wavelength_nm": 670, "reflectance_percent": 43}, "interband_ε2": {"0.5 eV": 27, "0.75 eV": 17, "1 eV": 22, "1.25 eV": 14, "1.5 eV": 17, "2 eV": 16, "3 eV": 21, "5 eV": 6.9}, "colour_CIELAB": {"L*": 75, "a*": -1, "b*": -4, "C*": 5}, "sunlight_absorbed_by_an_opaque_piece_percent": 45, "daylight_through_a_10_nm_film_percent": 24, "width_of_hyperbolic_range_eV": 0.04, "absorption_of_a_small_sphere_in_water_um2_per_um3": {"400 to 700 nm": 11, "700 to 1350 nm": 7.6}, "mean_interband_ε2_from_800_to_2500_nm": 18}, "ground_state": {"method": "r²SCAN", "program": "dft", "energy_above_hull_meV_per_atom": 26, "magnetic_order": "none"}, "notes_on_the_results": {"notes": ["The free electrons' plasma energy is 4.62 eV (5.4 across c and 2.6 along c). The plasmon is given for light polarised across c, where the crystal conducts best. That polarisation's ε₁ first rises through zero at 1.70 eV, but with an ε₂ of 10 that is too damped to count as a plasmon. The lowest zero that is sharp, or has little loss, is the plasmon at 13.73 eV.", "Up to 8 eV, the mean ε₂ of the transitions between bands has a local peak of 22 at 2.8 eV. For light polarised across c, the ε₂ of the transitions between bands is already over 1 at 0.3 eV, the lowest energy that is looked at, so no onset is given. A clear window, in which it stays under 1 just above the plasmon, is looked for only where the plasmon lies under 5 eV.", "At 633 nm, by axis, ε is 6.5 + 11i across c and 5.6 + 28i along c. Depending on the polarisation, it reflects 37% across c and 56% along c, a contrast of 19 points.", "Between 0.5 and 5 eV, a small sphere of it in water absorbs with its most prominent peak at 1.70 eV, where its cross-section for each volume is 12 μm² per μm³ and ε is 0.03 + 10i for the polarisation that absorbs most. By 5 eV that cross-section has risen further, to 78. The sphere's plasmon needs ε₁ near −3.5 and a small ε₂.", "From 0.46 eV to 1.69 eV, ε₁ is negative for one polarisation and positive for another. But to count as hyperbolic it has to be larger in size than ε₂ in both, and no such range is 0.05 eV wide. Within that stretch it comes nearest at 0.74 eV, where ε is −45 + 21i across c and 23 + 23i along c."]}, "run_times": {"this_property": ["r²SCAN single point with independent-particle optics (10 atoms, 324 k-points, 162-point k-mesh for the optics, 132 bands, k·p interpolation between the k-points): 93 s on 4 vCPUs (AMD EPYC)."]}}